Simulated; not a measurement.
{"formula": "Y2Ni2Ga", "space_group": "Immm", "property": "phonon-limited electrical resistivity", "method": {"name": "Harmonic phonons and their coupling to the electrons by linear response in r²SCAN, without spin–orbit coupling, and then the Boltzmann equation, whose result our own script scales to the converged plasma energy", "program": "dft", "known_error": "In our tests it gave 0.35 to 1.6 times the measured resistivities of 37 compounds, and typically 0.85 times."}, "notes": ["The mesh of phonons stands for a supercell 12 Å wide. The electrons' smearing of 0.4 eV, with which the phonons were calculated, can hide a weak charge-density wave. For the sums over the Fermi surface, the phonons and their coupling were interpolated onto a much denser mesh.", "The resistivity that is given without an axis is the inverse of the conductivity's mean over directions, the mean free path is a mean too, and the plasma energy a root mean square.", "In our tests on 20 superconductors, λ in r²SCAN was typically 1.5 times the value inferred from experiment."], "caution": "Some of these results are doubtful; see the notes after them.", "values": {"resistivity_300K_microohm_cm": 30, "resistivity_by_axis_300K_microohm_cm": {"a": 18, "b": 65, "c": 35}, "resistivity_rise_300K_percent_per_K": 0.35, "resistivity_77K_microohm_cm": 5.3, "resistivity_of_8nm_wire_along_best_of_three_axes_300K_microohm_cm": 24, "current_weighted_mean_free_path_300K_nm": 5.0, "drude_lifetime_300K_fs": 10, "electronic_thermal_conductivity_by_wiedemann_franz_300K_W_per_m_K": 24, "plasma_energy_eV": 3.9, "plasma_energy_by_axis_eV": {"a": 5.0, "b": 2.7, "c": 3.9}, "root_mean_square_fermi_speed_1e6_m_per_s": 0.44, "states_of_both_spins_at_fermi_level_per_eV_per_atom": 0.56, "electron_phonon_coupling_lambda": 0.39, "transport_electron_phonon_coupling": 0.4, "phonon_energy_below_which_half_of_the_transport_coupling_lies_meV": 15, "phonon_energy_below_which_half_of_the_resistivity_at_77K_lies_meV": 14}, "structure": {"cell": {"a": 4.169, "b": 5.329, "c": 8.262}, "sites": [["Y", "4i", 0, 0, 0.2982], ["Ni", "4g", 0, 0.2676, 0], ["Ga", "2b", 0, 0.5, 0.5]], "relaxed_in": "r²SCAN", "starting_structure": "a calculated one from the Materials Project"}, "ground_state": {"method": "r²SCAN", "program": "dft", "energy_above_hull_meV_per_atom": 0, "magnetic_order": "none"}, "notes_on_the_results": {"notes": ["In μΩ cm, the resistivity is 1207 times the transport coupling, λ_tr, over the square of the plasma energy in eV, times 0.97 for how fully 300 K excites the phonons, and times 1.00 for the rest: the current favours the states that scatter least, and the bands change within kT of the Fermi level. The rise with temperature and the value at 77 K are by Ziman's formula, which at 77 K lay 10 to 80% above the full Boltzmann equation in our tests.", "The wire is a square one along a, the best of three directions at right angles, whose walls scatter every electron diffusely. Wires in other directions may differ: in our two tests on cubic metals, they gave up to 7% more in NiAl, and about twice as much in ReO₃.", "The mean free path isn't scaled to the converged plasma energy, and its convergence with the mesh for the Fermi surface wasn't checked. With an eighth of the points on the mesh for the Fermi surface, the resistivity comes out 1% lower, and the wire's differs by 1%. The full mesh's density of states is within 3% of the converged one. The phonons' own mesh wasn't refined. At q = (0, 0.5, 0.5) and q = (0.5, 0, 0.5) in the reciprocal axes of the cell that is given, where a distortion would double the primitive cell, the phonons are merely interpolated, so an instability there could be missed.", "The remaining notes are on the crystal's structure and ground state.", "Learned potentials relaxed some other structures of this formula and put them higher, and DFT didn't calculate them, so one may still be lower."]}, "run_times": {"this_property": ["r²SCAN single point, 2 runs (5 atoms): 4 s (120 k-points) and 12 s (960 k-points) on 4 vCPUs (AMD EPYC).", "r²SCAN relaxation (5 atoms, 480 k-points, 2 steps): 10 s on 4 vCPUs (AMD EPYC).", "r²SCAN DFPT electron–phonon coupling with its ground state, Boltzmann resistivity and Eliashberg equations (5 atoms, 432 k-points, 16-point q-mesh, 8,192-point fine k- and q-mesh): 51 min on 60 vCPUs (Intel Xeon).", "Together these used 51 vCPU-hours."]}}